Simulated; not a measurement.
{"material": "amorphous ScYO₃ on GaN", "family": "amorphous insulators on GaN and silicon carbide", "design": {"channel": "GaN", "host": "Y", "guest": "Sc", "share": 0.5, "nitrogen": 0}, "what": "one periodic stack of amorphous ScYO₃ and GaN(0001), with two interfaces", "formula": "Ga120Sc21Y21H18N120O72", "method": "Quenched from the melt with the learned potential PET-MAD, and partly relaxed in r²SCAN with the channel's inner planes held. The barriers use this stack's line-up, HSE06 edges for the channel, and dielectric-dependent PBE0 edges for the vibrating glass. The channel is two mirrored halves, whose backs are capped with hydrogen and face each other across a gap.", "check_against_measurements": {"summary": "Barriers for holes were compared with 18 photoemission values from three groups, mostly of simple oxides on GaN. A change of insulator within one group's values was 0.63 eV off, against 1.03 eV for predicting no change, but among the metal oxides alone it was hardly better than predicting no change. Barriers for electrons failed the same check (1.6 eV off, no better than no change), and oxynitrides, the interface's own dipole and the other properties are unchecked.", "properties": {"barrier for holes": {"bar": "missed, with an error in a change of 0.63 eV, where 0.5 was allowed and predicting no change gives 1.03", "least_change_taken_as_resolved": "0.65 eV"}}, "failed": {"barrier for electrons": "an error in a change of 1.63 eV, against a bar of 0.50 and 1.60 for predicting no change"}}, "known_limit": "Against 12 measured cases on GaN and SiC, ten of this method's conduction edges were within about 0.8 eV, as often high as low. MgO's was about 3 eV too low, and that of an oxide of Al and Ti 1.5 eV too high. So a change in the barrier for electrons between insulators was no better than predicting none.", "caveats": ["By our own rule, a cell is partly crystallised if its cations' strongest Bragg peak is over half a perfect crystal's. Glassy ones have 0.15 to 0.4 of it, and some lie between.", "The hybrid's gaps of these glasses can miss those of real films by about 2 eV either way. Silica's is 9.9 eV against a measured 8.9 (Afanas'ev and Stesmans, 2000), and MgO's barriers on GaN are 2.3 eV for holes and 0.1 for electrons, against a measured 1.2 and 2.8 (Supardan and colleagues, 2019)."], "quench_ps": 13.8, "partly_crystallised": false, "strongest_bragg_peak_of_the_cations": 0.325, "barriers_ev": {"electrons": 1.292, "holes": 1.438}, "r2scan_gap_at_one_k_point_ev": 2.378, "largest_force_left_ev_angstrom": 0.056, "structure_from_learned_potential": {"lattice_angstrom": [[9.567, 5.524, 0.0], [-9.567, 5.524, 0.0], [0.0, 0.0, 44.962]], "sites_fractional": [["Ga", 0.0006, 0.5049, 0.6233], ["Ga", 0.1663, 0.8355, 0.6252], ["Ga", 0.0043, 0.0028, 0.6216], ["Ga", 0.1626, 0.3333, 0.6233], ["Ga", 0.3402, 0.6704, 0.6249], ["Ga", 0.3362, 0.1699, 0.6251], ["Ga", 0.4953, 0.4977, 0.6254], ["Ga", 0.6634, 0.8304, 0.6235], ["Ga", 0.4981, 0.0026, 0.6237], ["Ga", 0.675, 0.3418, 0.6246], ["Ga", 0.8292, 0.6706, 0.625], ["Ga", 0.8268, 0.1589, 0.6227], ["N", 0.1706, 0.6694, 0.6108], ["N", 0.3308, 0.0014, 0.6099], ["N", 0.1715, 0.1716, 0.6093], ["N", 0.3315, 0.5006, 0.61], ["N", 0.5015, 0.8377, 0.6094], ["N", 0.5038, 0.3357, 0.6109], ["N", 0.6613, 0.6633, 0.6098], ["N", 0.8323, 0.9957, 0.6088], ["N", 0.6657, 0.1705, 0.6098], ["N", 0.8361, 0.5075, 0.6097], ["N", 0.9986, 0.8312, 0.6098], ["N", 0.994, 0.333, 0.61], ["Ga", 0.1678, 0.6675, 0.5669], ["Ga", 0.3327, 0.0001, 0.5666], ["Ga", 0.1681, 0.1677, 0.5661], ["Ga", 0.3336, 0.5004, 0.5666], ["Ga", 0.5002, 0.8339, 0.5663], ["Ga", 0.5005, 0.3336, 0.567], ["Ga", 0.6659, 0.6659, 0.5665], ["Ga", 0.8328, 0.999, 0.5658], ["Ga", 0.6664, 0.1674, 0.5664], ["Ga", 0.8334, 0.5011, 0.5663], ["Ga", 0.9998, 0.8321, 0.5664], ["Ga", 0.9993, 0.3334, 0.5663], ["N", 0.0, 0.5, 0.552], ["N", 0.1667, 0.8333, 0.552], ["N", 0.0, 0.0, 0.552], ["N", 0.1667, 0.3333, 0.552], ["N", 0.3333, 0.6667, 0.552], ["N", 0.3333, 0.1667, 0.552], ["N", 0.5, 0.5, 0.552], ["N", 0.6667, 0.8333, 0.552], ["N", 0.5, 0.0, 0.552], ["N", 0.6667, 0.3333, 0.552], ["N", 0.8333, 0.6667, 0.552], ["N", 0.8333, 0.1667, 0.552], ["Ga", 0.0, 0.5, 0.5085], ["Ga", 0.1667, 0.8333, 0.5085], ["Ga", 0.0, 0.0, 0.5085], ["Ga", 0.1667, 0.3333, 0.5085], ["Ga", 0.3333, 0.6667, 0.5085], ["Ga", 0.3333, 0.1667, 0.5085], ["Ga", 0.5, 0.5, 0.5085], ["Ga", 0.6667, 0.8333, 0.5085], ["Ga", 0.5, 0.0, 0.5085], ["Ga", 0.6667, 0.3333, 0.5085], ["Ga", 0.8333, 0.6667, 0.5085], ["Ga", 0.8333, 0.1667, 0.5085], ["N", 0.1667, 0.6667, 0.4943], ["N", 0.3333, 1.0, 0.4943], ["N", 0.1667, 0.1667, 0.4943], ["N", 0.3333, 0.5, 0.4943], ["N", 0.5, 0.8333, 0.4943], ["N", 0.5, 0.3333, 0.4943], ["N", 0.6667, 0.6667, 0.4943], ["N", 0.8333, 1.0, 0.4943], ["N", 0.6667, 0.1667, 0.4943], ["N", 0.8333, 0.5, 0.4943], ["N", 0.0, 0.8333, 0.4943], ["N", 1.0, 0.3333, 0.4943], ["Ga", 0.1667, 0.6667, 0.4507], ["Ga", 0.3333, 1.0, 0.4507], ["Ga", 0.1667, 0.1667, 0.4507], ["Ga", 0.3333, 0.5, 0.4507], ["Ga", 0.5, 0.8333, 0.4507], ["Ga", 0.5, 0.3333, 0.4507], ["Ga", 0.6667, 0.6667, 0.4507], ["Ga", 0.8333, 1.0, 0.4507], ["Ga", 0.6667, 0.1667, 0.4507], ["Ga", 0.8333, 0.5, 0.4507], ["Ga", 0.0, 0.8333, 0.4507], ["Ga", 1.0, 0.3333, 0.4507], ["N", 0.0, 0.5, 0.4365], ["N", 0.1667, 0.8333, 0.4365], ["N", 0.0, 0.0, 0.4365], ["N", 0.1667, 0.3333, 0.4365], ["N", 0.3333, 0.6667, 0.4365], ["N", 0.3333, 0.1667, 0.4365], ["N", 0.5, 0.5, 0.4365], ["N", 0.6667, 0.8333, 0.4365], ["N", 0.5, 0.0, 0.4365], ["N", 0.6667, 0.3333, 0.4365], ["N", 0.8333, 0.6667, 0.4365], ["N", 0.8333, 0.1667, 0.4365], ["Ga", 0.0, 0.5, 0.393], ["Ga", 0.1667, 0.8333, 0.393], ["Ga", 0.0, 0.0, 0.393], ["Ga", 0.1667, 0.3333, 0.393], ["Ga", 0.3333, 0.6667, 0.393], ["Ga", 0.3333, 0.1667, 0.393], ["Ga", 0.5, 0.5, 0.393], ["Ga", 0.6667, 0.8333, 0.393], ["Ga", 0.5, 0.0, 0.393], ["Ga", 0.6667, 0.3333, 0.393], ["Ga", 0.8333, 0.6667, 0.393], ["Ga", 0.8333, 0.1667, 0.393], ["N", 0.1667, 0.6667, 0.3787], ["N", 0.3333, 1.0, 0.3787], ["N", 0.1667, 0.1667, 0.3787], ["N", 0.3333, 0.5, 0.3787], ["N", 0.5, 0.8333, 0.3787], ["N", 0.5, 0.3333, 0.3787], ["N", 0.6667, 0.6667, 0.3787], ["N", 0.8333, 1.0, 0.3787], ["N", 0.6667, 0.1667, 0.3787], ["N", 0.8333, 0.5, 0.3787], ["N", 0.0, 0.8333, 0.3787], ["N", 1.0, 0.3333, 0.3787], ["H", 0.3333, 1.0, 0.3561], ["H", 0.1667, 0.1667, 0.3561], ["H", 0.3333, 0.5, 0.3561], ["H", 0.5, 0.8333, 0.3561], ["H", 0.6667, 0.6667, 0.3561], ["H", 0.6667, 0.1667, 0.3561], ["H", 0.8333, 0.5, 0.3561], ["H", 0.0, 0.8333, 0.3561], ["H", 1.0, 0.3333, 0.3561], ["Ga", 0.0005, 0.499, 0.9986], ["Ga", 0.1641, 0.8307, 0.9982], ["Ga", 0.9971, 0.9938, 0.0002], ["Ga", 0.1729, 0.3367, 0.9991], ["Ga", 0.3396, 0.6753, 0.9999], ["Ga", 0.3324, 0.1652, 0.0085], ["Ga", 0.5025, 0.5086, 0.9995], ["Ga", 0.6717, 0.8389, 1.0], ["Ga", 0.5097, 0.0045, 0.9999], ["Ga", 0.6568, 0.3295, 0.9991], ["Ga", 0.8294, 0.6591, 0.0003], ["Ga", 0.8457, 0.1712, 0.9991], ["N", 0.1672, 0.6675, 0.0136], ["N", 0.3355, 0.9985, 0.0136], ["N", 0.1648, 0.1655, 0.0144], ["N", 0.3357, 0.5048, 0.014], ["N", 0.5049, 0.8378, 0.0151], ["N", 0.4961, 0.3371, 0.0151], ["N", 0.6685, 0.6696, 0.0144], ["N", 0.8372, 0.0023, 0.015], ["N", 0.6747, 0.1723, 0.0135], ["N", 0.8295, 0.492, 0.0139], ["N", 0.9987, 0.8282, 0.0143], ["N", 0.008, 0.3374, 0.0142], ["Ga", 0.1664, 0.6662, 0.057], ["Ga", 0.3335, 0.9971, 0.0582], ["Ga", 0.1642, 0.1668, 0.0585], ["Ga", 0.3336, 0.5008, 0.0573], ["Ga", 0.5008, 0.8335, 0.0579], ["Ga", 0.502, 0.3361, 0.0588], ["Ga", 0.6674, 0.6676, 0.0576], ["Ga", 0.8333, 0.0003, 0.0578], ["Ga", 0.6687, 0.1679, 0.0571], ["Ga", 0.8335, 0.4989, 0.0573], ["Ga", 0.9999, 0.8323, 0.0574], ["Ga", 0.0008, 0.3341, 0.0573], ["N", 0.0, 0.5, 0.072], ["N", 0.1667, 0.8333, 0.072], ["N", 0.0, 0.0, 0.072], ["N", 0.1667, 0.3333, 0.072], ["N", 0.3333, 0.6667, 0.072], ["N", 0.3333, 0.1667, 0.072], ["N", 0.5, 0.5, 0.072], ["N", 0.6667, 0.8333, 0.072], ["N", 0.5, 0.0, 0.072], ["N", 0.6667, 0.3333, 0.072], ["N", 0.8333, 0.6667, 0.072], ["N", 0.8333, 0.1667, 0.072], ["Ga", 0.0, 0.5, 0.1155], ["Ga", 0.1667, 0.8333, 0.1155], ["Ga", 0.0, 0.0, 0.1155], ["Ga", 0.1667, 0.3333, 0.1155], ["Ga", 0.3333, 0.6667, 0.1155], ["Ga", 0.3333, 0.1667, 0.1155], ["Ga", 0.5, 0.5, 0.1155], ["Ga", 0.6667, 0.8333, 0.1155], ["Ga", 0.5, 0.0, 0.1155], ["Ga", 0.6667, 0.3333, 0.1155], ["Ga", 0.8333, 0.6667, 0.1155], ["Ga", 0.8333, 0.1667, 0.1155], ["N", 0.1667, 0.6667, 0.1298], ["N", 0.3333, 1.0, 0.1298], ["N", 0.1667, 0.1667, 0.1298], ["N", 0.3333, 0.5, 0.1298], ["N", 0.5, 0.8333, 0.1298], ["N", 0.5, 0.3333, 0.1298], ["N", 0.6667, 0.6667, 0.1298], ["N", 0.8333, 1.0, 0.1298], ["N", 0.6667, 0.1667, 0.1298], ["N", 0.8333, 0.5, 0.1298], ["N", 0.0, 0.8333, 0.1298], ["N", 1.0, 0.3333, 0.1298], ["Ga", 0.1667, 0.6667, 0.1733], ["Ga", 0.3333, 1.0, 0.1733], ["Ga", 0.1667, 0.1667, 0.1733], ["Ga", 0.3333, 0.5, 0.1733], ["Ga", 0.5, 0.8333, 0.1733], ["Ga", 0.5, 0.3333, 0.1733], ["Ga", 0.6667, 0.6667, 0.1733], ["Ga", 0.8333, 1.0, 0.1733], ["Ga", 0.6667, 0.1667, 0.1733], ["Ga", 0.8333, 0.5, 0.1733], ["Ga", 0.0, 0.8333, 0.1733], ["Ga", 1.0, 0.3333, 0.1733], ["N", 0.0, 0.5, 0.1875], ["N", 0.1667, 0.8333, 0.1875], ["N", 0.0, 0.0, 0.1875], ["N", 0.1667, 0.3333, 0.1875], ["N", 0.3333, 0.6667, 0.1875], ["N", 0.3333, 0.1667, 0.1875], ["N", 0.5, 0.5, 0.1875], ["N", 0.6667, 0.8333, 0.1875], ["N", 0.5, 0.0, 0.1875], ["N", 0.6667, 0.3333, 0.1875], ["N", 0.8333, 0.6667, 0.1875], ["N", 0.8333, 0.1667, 0.1875], ["Ga", 0.0, 0.5, 0.2311], ["Ga", 0.1667, 0.8333, 0.2311], ["Ga", 0.0, 0.0, 0.2311], ["Ga", 0.1667, 0.3333, 0.2311], ["Ga", 0.3333, 0.6667, 0.2311], ["Ga", 0.3333, 0.1667, 0.2311], ["Ga", 0.5, 0.5, 0.2311], ["Ga", 0.6667, 0.8333, 0.2311], ["Ga", 0.5, 0.0, 0.2311], ["Ga", 0.6667, 0.3333, 0.2311], ["Ga", 0.8333, 0.6667, 0.2311], ["Ga", 0.8333, 0.1667, 0.2311], ["N", 0.1667, 0.6667, 0.2453], ["N", 0.3333, 1.0, 0.2453], ["N", 0.1667, 0.1667, 0.2453], ["N", 0.3333, 0.5, 0.2453], ["N", 0.5, 0.8333, 0.2453], ["N", 0.5, 0.3333, 0.2453], ["N", 0.6667, 0.6667, 0.2453], ["N", 0.8333, 1.0, 0.2453], ["N", 0.6667, 0.1667, 0.2453], ["N", 0.8333, 0.5, 0.2453], ["N", 0.0, 0.8333, 0.2453], ["N", 1.0, 0.3333, 0.2453], ["H", 0.3333, 1.0, 0.268], ["H", 0.1667, 0.1667, 0.268], ["H", 0.3333, 0.5, 0.268], ["H", 0.5, 0.8333, 0.268], ["H", 0.6667, 0.6667, 0.268], ["H", 0.6667, 0.1667, 0.268], ["H", 0.8333, 0.5, 0.268], ["H", 0.0, 0.8333, 0.268], ["H", 1.0, 0.3333, 0.268], ["O", 0.9856, 0.3201, 0.7755], ["O", 0.3554, 0.6976, 0.9592], ["Sc", 0.1341, 0.4366, 0.8067], ["O", 0.5069, 0.5243, 0.9582], ["O", 0.6759, 0.2453, 0.7795], ["Sc", 0.7653, 0.3746, 0.8172], ["O", 0.9484, 0.4281, 0.8359], ["Sc", 0.1883, 0.8128, 0.7547], ["O", 0.2475, 0.582, 0.8427], ["O", 0.3838, 0.0914, 0.8438], ["O", 0.6678, 0.8091, 0.7216], ["O", 0.1454, 0.467, 0.7152], ["O", 0.3123, 0.482, 0.7832], ["O", 0.998, 0.518, 0.6657], ["Sc", 0.8555, 0.5491, 0.6909], ["O", 0.2902, 0.9947, 0.7321], ["O", 0.1411, 0.3347, 0.6638], ["O", 0.9078, 0.1459, 0.7209], ["O", 0.4471, 0.5245, 0.725], ["O", 0.5959, 0.4266, 0.9034], ["Sc", 0.4694, 0.103, 0.756], ["O", 0.6728, 0.4337, 0.8464], ["Y", 0.3545, 0.8843, 0.9317], ["O", 0.2724, 0.2466, 0.8988], ["O", 0.8799, 0.0734, 0.8992], ["Y", 0.1765, 0.0116, 0.6922], ["Sc", 0.4227, 0.7251, 0.8761], ["O", 0.3354, 0.9289, 0.7905], ["Sc", 0.0062, 0.0971, 0.8141], ["Sc", 0.682, 0.5952, 0.8705], ["O", 0.9159, 0.6074, 0.9009], ["Y", 0.7062, 0.0489, 0.9317], ["O", 0.7533, 0.7556, 0.9027], ["O", 0.8331, 0.017, 0.8412], ["O", 0.7101, 0.3653, 0.6665], ["Sc", 0.2497, 0.0508, 0.8073], ["O", 0.1657, 0.8357, 0.6665], ["Y", 0.4485, 0.672, 0.7564], ["O", 0.057, 0.962, 0.8998], ["O", 0.1677, 0.632, 0.7816], ["O", 0.1655, 0.8333, 0.9572], ["Sc", 0.2402, 0.0651, 0.8786], ["Y", 0.0602, 0.5824, 0.8728], ["O", 0.4647, 0.8553, 0.8389], ["O", 0.8192, 0.6262, 0.9603], ["Y", 0.0549, 0.1514, 0.9311], ["Y", 0.9527, 0.3127, 0.6873], ["O", 0.6551, 0.8136, 0.6649], ["Sc", 0.4586, 0.3553, 0.9348], ["Sc", 0.7173, 0.419, 0.7512], ["O", 0.9842, 0.9411, 0.7225], ["O", 0.0108, 0.9834, 0.9601], ["Sc", 0.6211, 0.6327, 0.6931], ["Y", 0.9689, 0.7919, 0.9334], ["Sc", 0.0439, 0.1162, 0.7458], ["Y", 0.8486, 0.9698, 0.688], ["O", 0.6811, 0.855, 0.9594], ["Y", 0.8216, 0.7821, 0.7539], ["Y", 0.8015, 0.4415, 0.9337], ["Y", 0.7683, 0.1224, 0.7596], ["Sc", 0.5737, 0.7043, 0.9314], ["Sc", 0.5262, 0.0402, 0.8181], ["O", 0.6846, 0.1862, 0.8416], ["Y", 0.5401, 0.1988, 0.6896], ["O", 0.8482, 0.3918, 0.7243], ["O", 0.7463, 0.2474, 0.9028], ["Y", 0.5714, 0.2384, 0.8766], ["O", 0.3516, 0.1734, 0.6665], ["O", 0.0444, 0.8434, 0.7815], ["O", 0.4996, 0.0129, 0.6645], ["O", 0.5259, 0.2908, 0.7336], ["O", 0.4173, 0.2015, 0.7874], ["O", 0.8149, 0.127, 0.6632], ["Sc", 0.8894, 0.9191, 0.8747], ["O", 0.1648, 0.1615, 0.7833], ["O", 0.0471, 0.6668, 0.7263], ["O", 0.6348, 0.7029, 0.7814], ["O", 0.5397, 0.8555, 0.9079], ["O", 0.53, 0.0198, 0.9597], ["O", 0.3869, 0.5577, 0.9052], ["O", 0.3638, 0.6886, 0.666], ["O", 0.3523, 0.772, 0.7281], ["O", 0.0826, 0.3912, 0.8932], ["O", 0.0213, 0.0076, 0.6618], ["O", 0.2465, 0.7064, 0.8996], ["Y", 0.197, 0.5193, 0.9351], ["O", 0.7421, 0.5849, 0.7237], ["Sc", 0.9464, 0.7155, 0.8146], ["Y", 0.6553, 0.8229, 0.8201], ["O", 0.1115, 0.7491, 0.8388], ["O", 0.9996, 0.4882, 0.9575], ["O", 0.8854, 0.17, 0.9593], ["O", 0.8799, 0.0017, 0.7764], ["O", 0.3915, 0.0734, 0.9048], ["Y", 0.2675, 0.4057, 0.87], ["Sc", 0.2935, 0.4073, 0.694], ["Sc", 0.2689, 0.7504, 0.8185], ["O", 0.5951, 0.0757, 0.7248], ["O", 0.8011, 0.6634, 0.6666], ["O", 0.6034, 0.9597, 0.7882], ["O", 0.1032, 0.0247, 0.8399], ["O", 0.093, 0.2813, 0.8362], ["O", 0.8273, 0.5439, 0.787], ["Sc", 0.0392, 0.4882, 0.7481], ["O", 0.2225, 0.2358, 0.7211], ["Y", 0.8839, 0.2248, 0.8658], ["O", 0.2003, 0.3379, 0.958], ["Y", 0.5255, 0.8798, 0.695], ["Y", 0.1923, 0.675, 0.6901], ["Y", 0.362, 0.3324, 0.7606], ["O", 0.8237, 0.7568, 0.8411], ["O", 0.4734, 0.4869, 0.6667], ["O", 0.5996, 0.3211, 0.9594], ["O", 0.5403, 0.647, 0.8546]]}, "structure_after_r2scan": {"lattice_angstrom": [[9.567, 5.524, 0.0], [-9.567, 5.524, 0.0], [0.0, 0.0, 44.962]], "sites_fractional": [["Ga", 0.9998, 0.5041, 0.6233], ["Ga", 0.1658, 0.8347, 0.6252], ["Ga", 0.0039, 0.0021, 0.6216], ["Ga", 0.1621, 0.3328, 0.6234], ["Ga", 0.3392, 0.6694, 0.625], ["Ga", 0.3355, 0.169, 0.6251], ["Ga", 0.4944, 0.4967, 0.6254], ["Ga", 0.6627, 0.8294, 0.6236], ["Ga", 0.4974, 0.0019, 0.6235], ["Ga", 0.6743, 0.3411, 0.6245], ["Ga", 0.8286, 0.6699, 0.625], ["Ga", 0.8261, 0.1582, 0.6228], ["N", 0.1701, 0.6687, 0.6108], ["N", 0.3302, 0.0006, 0.6098], ["N", 0.1709, 0.1712, 0.6094], ["N", 0.331, 0.4999, 0.61], ["N", 0.5009, 0.8367, 0.6095], ["N", 0.5033, 0.3351, 0.6108], ["N", 0.6607, 0.6625, 0.6098], ["N", 0.8318, 0.995, 0.6089], ["N", 0.6653, 0.1699, 0.6097], ["N", 0.8358, 0.5071, 0.6097], ["N", 0.9982, 0.8307, 0.6098], ["N", 0.9934, 0.3323, 0.6101], ["Ga", 0.1678, 0.6675, 0.5669], ["Ga", 0.3326, 0.0001, 0.5666], ["Ga", 0.1682, 0.1678, 0.5662], ["Ga", 0.3335, 0.5004, 0.5667], ["Ga", 0.5001, 0.8338, 0.5663], ["Ga", 0.5004, 0.3337, 0.567], ["Ga", 0.6658, 0.6658, 0.5666], ["Ga", 0.8328, 0.9989, 0.5659], ["Ga", 0.6662, 0.1673, 0.5664], ["Ga", 0.8335, 0.5012, 0.5664], ["Ga", 0.9997, 0.8321, 0.5665], ["Ga", 0.9991, 0.3333, 0.5664], ["N", 0.0, 0.5, 0.552], ["N", 0.1667, 0.8333, 0.552], ["N", 0.0, 0.0, 0.552], ["N", 0.1667, 0.3333, 0.552], ["N", 0.3333, 0.6667, 0.552], ["N", 0.3333, 0.1667, 0.552], ["N", 0.5, 0.5, 0.552], ["N", 0.6667, 0.8333, 0.552], ["N", 0.5, 0.0, 0.552], ["N", 0.6667, 0.3333, 0.552], ["N", 0.8333, 0.6667, 0.552], ["N", 0.8333, 0.1667, 0.552], ["Ga", 0.0, 0.5, 0.5085], ["Ga", 0.1667, 0.8333, 0.5085], ["Ga", 0.0, 0.0, 0.5085], ["Ga", 0.1667, 0.3333, 0.5085], ["Ga", 0.3333, 0.6667, 0.5085], ["Ga", 0.3333, 0.1667, 0.5085], ["Ga", 0.5, 0.5, 0.5085], ["Ga", 0.6667, 0.8333, 0.5085], ["Ga", 0.5, 0.0, 0.5085], ["Ga", 0.6667, 0.3333, 0.5085], ["Ga", 0.8333, 0.6667, 0.5085], ["Ga", 0.8333, 0.1667, 0.5085], ["N", 0.1667, 0.6667, 0.4943], ["N", 0.3333, 1.0, 0.4943], ["N", 0.1667, 0.1667, 0.4943], ["N", 0.3333, 0.5, 0.4943], ["N", 0.5, 0.8333, 0.4943], ["N", 0.5, 0.3333, 0.4943], ["N", 0.6667, 0.6667, 0.4943], ["N", 0.8333, 1.0, 0.4943], ["N", 0.6667, 0.1667, 0.4943], ["N", 0.8333, 0.5, 0.4943], ["N", 0.0, 0.8333, 0.4943], ["N", 1.0, 0.3333, 0.4943], ["Ga", 0.1667, 0.6667, 0.4507], ["Ga", 0.3333, 1.0, 0.4507], ["Ga", 0.1667, 0.1667, 0.4507], ["Ga", 0.3333, 0.5, 0.4507], ["Ga", 0.5, 0.8333, 0.4507], ["Ga", 0.5, 0.3333, 0.4507], ["Ga", 0.6667, 0.6667, 0.4507], ["Ga", 0.8333, 1.0, 0.4507], ["Ga", 0.6667, 0.1667, 0.4507], ["Ga", 0.8333, 0.5, 0.4507], ["Ga", 0.0, 0.8333, 0.4507], ["Ga", 1.0, 0.3333, 0.4507], ["N", 0.0, 0.5, 0.4365], ["N", 0.1667, 0.8333, 0.4365], ["N", 0.0, 0.0, 0.4365], ["N", 0.1667, 0.3333, 0.4365], ["N", 0.3333, 0.6667, 0.4365], ["N", 0.3333, 0.1667, 0.4365], ["N", 0.5, 0.5, 0.4365], ["N", 0.6667, 0.8333, 0.4365], ["N", 0.5, 0.0, 0.4365], ["N", 0.6667, 0.3333, 0.4365], ["N", 0.8333, 0.6667, 0.4365], ["N", 0.8333, 0.1667, 0.4365], ["Ga", 0.0, 0.5, 0.393], ["Ga", 0.1667, 0.8333, 0.393], ["Ga", 0.0, 0.0, 0.393], ["Ga", 0.1667, 0.3333, 0.393], ["Ga", 0.3333, 0.6667, 0.393], ["Ga", 0.3333, 0.1667, 0.393], ["Ga", 0.5, 0.5, 0.393], ["Ga", 0.6667, 0.8333, 0.393], ["Ga", 0.5, 0.0, 0.393], ["Ga", 0.6667, 0.3333, 0.393], ["Ga", 0.8333, 0.6667, 0.393], ["Ga", 0.8333, 0.1667, 0.393], ["N", 0.1667, 0.6667, 0.3787], ["N", 0.3333, 1.0, 0.3787], ["N", 0.1667, 0.1667, 0.3787], ["N", 0.3333, 0.5, 0.3787], ["N", 0.5, 0.8333, 0.3787], ["N", 0.5, 0.3333, 0.3787], ["N", 0.6667, 0.6667, 0.3787], ["N", 0.8333, 1.0, 0.3787], ["N", 0.6667, 0.1667, 0.3787], ["N", 0.8333, 0.5, 0.3787], ["N", 0.0, 0.8333, 0.3787], ["N", 1.0, 0.3333, 0.3787], ["H", 0.3333, 1.0, 0.3561], ["H", 0.1667, 0.1667, 0.3561], ["H", 0.3333, 0.5, 0.3561], ["H", 0.5, 0.8333, 0.3561], ["H", 0.6667, 0.6667, 0.3561], ["H", 0.6667, 0.1667, 0.3561], ["H", 0.8333, 0.5, 0.3561], ["H", 0.0, 0.8333, 0.3561], ["H", 1.0, 0.3333, 0.3561], ["Ga", 0.9991, 0.4975, 0.9984], ["Ga", 0.164, 0.8296, 0.9984], ["Ga", 0.9968, 0.9929, 0.0], ["Ga", 0.1723, 0.3347, 0.999], ["Ga", 0.3386, 0.6734, 0.9997], ["Ga", 0.3323, 0.1646, 0.0083], ["Ga", 0.5018, 0.5073, 0.9993], ["Ga", 0.6708, 0.8376, 0.9997], ["Ga", 0.5088, 0.003, 0.9996], ["Ga", 0.6551, 0.3282, 0.9988], ["Ga", 0.8288, 0.6581, 0.0], ["Ga", 0.8451, 0.1697, 0.9988], ["N", 0.1665, 0.6659, 0.0135], ["N", 0.3353, 0.9978, 0.0136], ["N", 0.1644, 0.1641, 0.0143], ["N", 0.335, 0.5033, 0.0139], ["N", 0.504, 0.8364, 0.0149], ["N", 0.496, 0.3368, 0.0151], ["N", 0.6681, 0.6686, 0.0143], ["N", 0.8367, 0.0011, 0.0149], ["N", 0.6739, 0.1712, 0.0132], ["N", 0.8286, 0.4909, 0.0138], ["N", 0.9984, 0.8272, 0.0142], ["N", 0.0075, 0.3362, 0.014], ["Ga", 0.1663, 0.6659, 0.0569], ["Ga", 0.3334, 0.9969, 0.0581], ["Ga", 0.164, 0.1666, 0.0584], ["Ga", 0.3335, 0.5007, 0.0572], ["Ga", 0.5007, 0.8333, 0.0577], ["Ga", 0.5018, 0.3362, 0.0587], ["Ga", 0.6672, 0.6676, 0.0574], ["Ga", 0.8332, 0.0001, 0.0576], ["Ga", 0.6686, 0.1678, 0.0569], ["Ga", 0.8333, 0.4986, 0.0571], ["Ga", 0.9996, 0.832, 0.0573], ["Ga", 0.0008, 0.334, 0.0571], ["N", 0.0, 0.5, 0.072], ["N", 0.1667, 0.8333, 0.072], ["N", 0.0, 0.0, 0.072], ["N", 0.1667, 0.3333, 0.072], ["N", 0.3333, 0.6667, 0.072], ["N", 0.3333, 0.1667, 0.072], ["N", 0.5, 0.5, 0.072], ["N", 0.6667, 0.8333, 0.072], ["N", 0.5, 0.0, 0.072], ["N", 0.6667, 0.3333, 0.072], ["N", 0.8333, 0.6667, 0.072], ["N", 0.8333, 0.1667, 0.072], ["Ga", 0.0, 0.5, 0.1155], ["Ga", 0.1667, 0.8333, 0.1155], ["Ga", 0.0, 0.0, 0.1155], ["Ga", 0.1667, 0.3333, 0.1155], ["Ga", 0.3333, 0.6667, 0.1155], ["Ga", 0.3333, 0.1667, 0.1155], ["Ga", 0.5, 0.5, 0.1155], ["Ga", 0.6667, 0.8333, 0.1155], ["Ga", 0.5, 0.0, 0.1155], ["Ga", 0.6667, 0.3333, 0.1155], ["Ga", 0.8333, 0.6667, 0.1155], ["Ga", 0.8333, 0.1667, 0.1155], ["N", 0.1667, 0.6667, 0.1298], ["N", 0.3333, 1.0, 0.1298], ["N", 0.1667, 0.1667, 0.1298], ["N", 0.3333, 0.5, 0.1298], ["N", 0.5, 0.8333, 0.1298], ["N", 0.5, 0.3333, 0.1298], ["N", 0.6667, 0.6667, 0.1298], ["N", 0.8333, 1.0, 0.1298], ["N", 0.6667, 0.1667, 0.1298], ["N", 0.8333, 0.5, 0.1298], ["N", 0.0, 0.8333, 0.1298], ["N", 1.0, 0.3333, 0.1298], ["Ga", 0.1667, 0.6667, 0.1733], ["Ga", 0.3333, 1.0, 0.1733], ["Ga", 0.1667, 0.1667, 0.1733], ["Ga", 0.3333, 0.5, 0.1733], ["Ga", 0.5, 0.8333, 0.1733], ["Ga", 0.5, 0.3333, 0.1733], ["Ga", 0.6667, 0.6667, 0.1733], ["Ga", 0.8333, 1.0, 0.1733], ["Ga", 0.6667, 0.1667, 0.1733], ["Ga", 0.8333, 0.5, 0.1733], ["Ga", 0.0, 0.8333, 0.1733], ["Ga", 1.0, 0.3333, 0.1733], ["N", 0.0, 0.5, 0.1875], ["N", 0.1667, 0.8333, 0.1875], ["N", 0.0, 0.0, 0.1875], ["N", 0.1667, 0.3333, 0.1875], ["N", 0.3333, 0.6667, 0.1875], ["N", 0.3333, 0.1667, 0.1875], ["N", 0.5, 0.5, 0.1875], ["N", 0.6667, 0.8333, 0.1875], ["N", 0.5, 0.0, 0.1875], ["N", 0.6667, 0.3333, 0.1875], ["N", 0.8333, 0.6667, 0.1875], ["N", 0.8333, 0.1667, 0.1875], ["Ga", 0.0, 0.5, 0.2311], ["Ga", 0.1667, 0.8333, 0.2311], ["Ga", 0.0, 0.0, 0.2311], ["Ga", 0.1667, 0.3333, 0.2311], ["Ga", 0.3333, 0.6667, 0.2311], ["Ga", 0.3333, 0.1667, 0.2311], ["Ga", 0.5, 0.5, 0.2311], ["Ga", 0.6667, 0.8333, 0.2311], ["Ga", 0.5, 0.0, 0.2311], ["Ga", 0.6667, 0.3333, 0.2311], ["Ga", 0.8333, 0.6667, 0.2311], ["Ga", 0.8333, 0.1667, 0.2311], ["N", 0.1667, 0.6667, 0.2453], ["N", 0.3333, 1.0, 0.2453], ["N", 0.1667, 0.1667, 0.2453], ["N", 0.3333, 0.5, 0.2453], ["N", 0.5, 0.8333, 0.2453], ["N", 0.5, 0.3333, 0.2453], ["N", 0.6667, 0.6667, 0.2453], ["N", 0.8333, 1.0, 0.2453], ["N", 0.6667, 0.1667, 0.2453], ["N", 0.8333, 0.5, 0.2453], ["N", 0.0, 0.8333, 0.2453], ["N", 1.0, 0.3333, 0.2453], ["H", 0.3333, 1.0, 0.268], ["H", 0.1667, 0.1667, 0.268], ["H", 0.3333, 0.5, 0.268], ["H", 0.5, 0.8333, 0.268], ["H", 0.6667, 0.6667, 0.268], ["H", 0.6667, 0.1667, 0.268], ["H", 0.8333, 0.5, 0.268], ["H", 0.0, 0.8333, 0.268], ["H", 1.0, 0.3333, 0.268], ["O", 0.9794, 0.3165, 0.7754], ["O", 0.3533, 0.6918, 0.9589], ["Sc", 0.1277, 0.4308, 0.8066], ["O", 0.5057, 0.5224, 0.958], ["O", 0.669, 0.2354, 0.7791], ["Sc", 0.7614, 0.3653, 0.8167], ["O", 0.944, 0.4196, 0.8359], ["Sc", 0.1826, 0.8087, 0.755], ["O", 0.2409, 0.5763, 0.843], ["O", 0.3821, 0.0906, 0.8432], ["O", 0.6663, 0.8085, 0.7218], ["O", 0.1431, 0.466, 0.7152], ["O", 0.3086, 0.4828, 0.783], ["O", 0.9965, 0.5164, 0.6656], ["Sc", 0.8537, 0.5474, 0.6909], ["O", 0.2843, 0.9897, 0.7322], ["O", 0.1401, 0.3348, 0.6638], ["O", 0.9058, 0.144, 0.7209], ["O", 0.4463, 0.5257, 0.7249], ["O", 0.5925, 0.4213, 0.9029], ["Sc", 0.4647, 0.1004, 0.7555], ["O", 0.6732, 0.428, 0.8462], ["Y", 0.3519, 0.8781, 0.9314], ["O", 0.2711, 0.2422, 0.8985], ["O", 0.8755, 0.0666, 0.8992], ["Y", 0.1745, 0.01, 0.6921], ["Sc", 0.4169, 0.7182, 0.8759], ["O", 0.3307, 0.9257, 0.7907], ["Sc", 0.0024, 0.0904, 0.814], ["Sc", 0.6752, 0.5876, 0.8701], ["O", 0.9138, 0.6037, 0.901], ["Y", 0.7032, 0.045, 0.9312], ["O", 0.7462, 0.7489, 0.902], ["O", 0.8285, 0.0098, 0.8411], ["O", 0.7079, 0.3637, 0.6662], ["Sc", 0.2498, 0.0511, 0.8072], ["O", 0.165, 0.8344, 0.6665], ["Y", 0.4513, 0.6749, 0.7566], ["O", 0.0531, 0.9571, 0.8996], ["O", 0.1593, 0.6276, 0.7819], ["O", 0.1654, 0.8307, 0.9574], ["Sc", 0.2364, 0.0597, 0.8782], ["Y", 0.0549, 0.5744, 0.8727], ["O", 0.4589, 0.8485, 0.8389], ["O", 0.8185, 0.625, 0.9601], ["Y", 0.0517, 0.1476, 0.9306], ["Y", 0.9512, 0.311, 0.6875], ["O", 0.6539, 0.8123, 0.6648], ["Sc", 0.4534, 0.3544, 0.934], ["Sc", 0.7136, 0.4141, 0.7509], ["O", 0.9827, 0.9396, 0.7223], ["O", 0.0104, 0.9813, 0.9599], ["Sc", 0.6194, 0.6308, 0.6931], ["Y", 0.9706, 0.7888, 0.9334], ["Sc", 0.0424, 0.1147, 0.7457], ["Y", 0.847, 0.9685, 0.688], ["O", 0.6784, 0.8517, 0.9592], ["Y", 0.8217, 0.7801, 0.7537], ["Y", 0.7961, 0.438, 0.9333], ["Y", 0.7627, 0.1145, 0.7593], ["Sc", 0.5695, 0.7005, 0.9313], ["Sc", 0.5221, 0.0311, 0.8176], ["O", 0.68, 0.1775, 0.8414], ["Y", 0.5389, 0.197, 0.6894], ["O", 0.8445, 0.3889, 0.7239], ["O", 0.7435, 0.2433, 0.9027], ["Y", 0.5678, 0.2315, 0.8763], ["O", 0.3503, 0.1708, 0.6663], ["O", 0.0362, 0.8357, 0.7813], ["O", 0.4987, 0.0114, 0.6642], ["O", 0.522, 0.2872, 0.7333], ["O", 0.4155, 0.2022, 0.7869], ["O", 0.8137, 0.1261, 0.6632], ["Sc", 0.8838, 0.9114, 0.8748], ["O", 0.1625, 0.1605, 0.7833], ["O", 0.0431, 0.6635, 0.7262], ["O", 0.6352, 0.6971, 0.7813], ["O", 0.5353, 0.8502, 0.9076], ["O", 0.5267, 0.0147, 0.9595], ["O", 0.3834, 0.5509, 0.9051], ["O", 0.3612, 0.6855, 0.6661], ["O", 0.3497, 0.7697, 0.7281], ["O", 0.079, 0.3842, 0.8933], ["O", 0.0197, 0.0065, 0.6619], ["O", 0.2415, 0.6977, 0.8997], ["Y", 0.1929, 0.5139, 0.9348], ["O", 0.7391, 0.5812, 0.7236], ["Sc", 0.9398, 0.7067, 0.8145], ["Y", 0.6505, 0.8136, 0.8204], ["O", 0.1044, 0.7409, 0.8389], ["O", 0.9957, 0.4843, 0.9573], ["O", 0.8823, 0.1663, 0.959], ["O", 0.8781, 0.9981, 0.7761], ["O", 0.3865, 0.0626, 0.9037], ["Y", 0.2633, 0.4004, 0.8694], ["Sc", 0.292, 0.4081, 0.6942], ["Sc", 0.2622, 0.744, 0.8184], ["O", 0.5915, 0.0717, 0.7246], ["O", 0.8005, 0.6628, 0.6665], ["O", 0.5962, 0.9464, 0.7877], ["O", 0.1012, 0.02, 0.8396], ["O", 0.0895, 0.2755, 0.836], ["O", 0.824, 0.5345, 0.7867], ["Sc", 0.0345, 0.4853, 0.7481], ["O", 0.221, 0.2355, 0.7211], ["Y", 0.8797, 0.2175, 0.8655], ["O", 0.1996, 0.3332, 0.9578], ["Y", 0.5225, 0.8773, 0.6948], ["Y", 0.1902, 0.6733, 0.6903], ["Y", 0.3596, 0.3331, 0.7607], ["O", 0.8173, 0.7496, 0.841], ["O", 0.4719, 0.4861, 0.6666], ["O", 0.5945, 0.3183, 0.9592], ["O", 0.5307, 0.6354, 0.854]]}, "definitions": "The barrier for holes is the channel's valence edge less the insulator's, and that for electrons is the insulator's conduction edge less the channel's. By our own rule, the glass's valence edge passes over one filled level for every 20 anions, which in oxides usually puts it 0.2 to 0.7 eV under the highest, and with nitrogen can put it further. Its conduction edge passes over up to as many empty levels that are spread over fewer than ten atoms.", "run_times": ["r²SCAN and HSE06 on the channel's crystal (4 atoms): 11 s on 16 vCPUs (Intel Xeon).", "melt, quench and vibrations of the glass with PET-MAD, 6 runs (100 atoms): 1,968 to 2,043 s each on 4 vCPUs (AMD EPYC).", "r²SCAN relaxation of the glass in the DFT code, 6 runs (100 atoms): 74 to 296 s each on 16 vCPUs (AMD EPYC).", "levels of the glass in the DFT code, once with HSE06 and twice with dielectric-dependent PBE0, 6 runs (100 atoms): 212 to 437 s each on 16 vCPUs (AMD EPYC, Intel Xeon).", "melt and quench of the insulator on the channel with PET-MAD, 10 runs (282 atoms): 798 to 1,576 s each on 16 vCPUs (AMD EPYC, Intel Xeon).", "r²SCAN relaxation of the stack in the DFT code, 10 runs (372 atoms): 363 to 992 s each on 16 vCPUs (AMD EPYC, Intel Xeon)."]}